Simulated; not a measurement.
{"material": "amorphous SiO₂/largely crystalline HfO₂ with an oxide layer of 75% Y and 25% Ga", "family": "dipole layers between amorphous silica and largely crystalline hafnia", "design": {"dopant": "Ga", "codopant": "Y", "share": 75}, "added_cations_1e14_per_cm2": {"Ga": 1.81, "Y": 5.44}, "method": "Learned potentials made this structure. NEP89 quenched the two films, and PET-MAD relaxed them, and then, with every mass set to 25 u, melted the middle of the stack at 5000 K, held it at 3200 K for 4.5 ps, cooled it to 1400 K in 9 ps and then to 100 K, and relaxed it. r²SCAN at 500 eV (PAW, Γ point, dipole correction) then relaxed it for up to 12 steps, towards 0.12 eV/Å. Atoms tagged 0 stayed where the potentials put them, and those tagged 2 moved as one body. The undoped stacks' and crystalline oxides' values were calculated beforehand in the DFT code, with the same PAW files. A threshold shift is the vacuum step of a blank, which is the same stack with a layer of HfO₂, less this stack's.", "check_against_measurements": "This method missed its check: for six elements, differences between mean shifts were 0.32 V off, where 0.25 was allowed and predicting no change gives 0.44. That supports a large change's direction, and not its size. The other quantities are unchecked. No measured shift was compared for Ga. Measured with Y alone, in other stacks: −0.14 V for 0.1 nm of its oxide, and −0.22 V for 0.7 nm (Zheng et al., IEEE Transactions on Electron Devices, 2022).", "limits": "There is no silicon channel, gate metal or fixed charge, and the layer was put at the interface by hand. The potentials have no explicit long-range electrostatics. PET-MAD's energies favour large dipoles more than r²SCAN's do, so it probably exaggerates differences between layers. The slab's free faces can set its gap. The melt's height is fixed by an assumed volume for each oxide, which the added thickness mostly repeats.", "note": "This is one small glass. Its step scatters from glass to glass by 0.6 to 1.2 V, depending on the layer, so only the mean of many is a prediction. A state's shares are as the DFT code divides it among the atoms, and another division would give other shares.", "zero_of_the_shifts": "The blank only adds HfO₂ to HfO₂, which should shift nothing, yet its vacuum step lies 0.26 ± 0.05 V from that of the stack with no layer, for an unknown cause. So the zero of these shifts is unsure by about that much, and those from the blank were mostly more negative than the measured ones. This layer's mean shift is negative from the blank and positive from the stack with no layer, so the calculation doesn't show which way it moves a threshold.", "threshold_shift_of_all_cells_V": {"mean": -0.229, "standard_error": 0.067, "cells": 128, "mean_from_the_stack_with_no_layer": 0.036}, "r2SCAN": {"vacuum_step_hafnia_less_silica_eV": -0.009, "slab_gap_eV": 4.129, "highest_filled_state_shares": {"O": 0.96, "Si": 0.0, "Hf": 0.04, "Ga": 0.0, "Y": 0.0}, "lowest_empty_state_shares": {"O": 0.69, "Si": 0.25, "Hf": 0.01, "Ga": 0.01, "Y": 0.04}, "threshold_shift_V": -0.787, "largest_force_left_eV_per_angstrom": 0.091, "dopants": {"Ga": {"effective_coordination_number": 4.4, "oxygen_bond_angstrom": 1.884, "share_of_its_oxygens_on_Si": 0.11, "share_of_its_oxygens_on_Hf": 0.89}, "Y": {"effective_coordination_number": 4.6, "oxygen_bond_angstrom": 2.233, "share_of_its_oxygens_on_Si": 0.4, "share_of_its_oxygens_on_Hf": 0.6}}, "Si_O_Si_bridges": 44, "oxygens_on_one_Si": 8, "O_O_bonds": 0}, "structure_from_the_learned_potentials": {"cell_angstrom": [10.5, 10.5, 29.0], "elements": "O Si O O Si O O O Si O O O Si Si O O Si O O Si Si Si O O O O O O O Si Si O O Si O Si Si O Si O O O O O O O Si O O Si O Si O Si O Si O O O Si O O O Si O O Si Si O O O O O O Hf O O Hf O Hf O Hf O O Hf O O O O O O Hf O O Hf Hf O O Hf O Hf O O O O O O Hf Hf Hf O Hf O Hf Hf O Hf O O O O Hf O O O Hf Hf O O Hf O O O Hf O O Hf O O O Hf O O O O Ga O O Ga Y O Y O Y O Y O Y O O Y O O O", "tags": "11101001111001111000000001101101110011010000100011111010011010010000101122212222121121212211212111112211211111222112112211221221122212111222122111111111111111111111", "positions_angstrom": [[1.749, 7.758, 10.076], [9.781, 9.487, 12.072], [5.944, 6.076, 9.25], [5.727, 4.44, 7.379], [5.991, 8.094, 11.15], [9.86, 3.636, 5.98], [4.069, 10.345, 7.718], [7.423, 7.78, 10.412], [0.558, 1.761, 11.963], [6.876, 3.793, 9.76], [6.99, 9.043, 15.166], [3.89, 1.062, 5.376], [5.192, 7.603, 6.164], [6.194, 0.619, 12.158], [1.078, 5.218, 10.451], [3.239, 5.805, 9.224], [1.648, 6.248, 9.387], [2.062, 2.992, 5.728], [9.553, 6.292, 6.138], [6.739, 4.906, 8.537], [4.602, 10.347, 6.173], [10.162, 10.208, 6.606], [0.714, 2.523, 7.916], [4.682, 3.587, 5.292], [3.867, 2.398, 7.634], [8.539, 9.164, 13.042], [2.168, 1.689, 12.303], [0.279, 1.008, 5.808], [8.693, 1.994, 9.151], [8.446, 8.608, 9.448], [3.622, 2.554, 6.015], [4.694, 7.926, 10.156], [3.525, 9.637, 14.664], [7.912, 10.032, 14.303], [6.201, 0.14, 6.341], [4.479, 6.776, 9.007], [1.992, 8.236, 11.62], [0.537, 1.718, 10.35], [4.22, 1.172, 8.66], [3.376, 1.092, 10.007], [7.399, 4.626, 5.404], [4.439, 8.884, 5.466], [8.222, 4.952, 7.851], [5.248, 6.187, 5.369], [5.84, 1.45, 9.021], [1.017, 6.368, 7.845], [5.783, 4.693, 5.787], [9.318, 7.638, 8.473], [10.002, 3.588, 15.327], [9.941, 4.166, 13.769], [6.014, 9.677, 11.499], [3.246, 0.698, 11.572], [10.266, 0.484, 12.476], [8.778, 4.847, 6.304], [6.841, 0.612, 13.617], [7.301, 9.563, 6.843], [8.658, 9.953, 6.064], [0.019, 3.123, 12.611], [2.813, 9.662, 11.67], [10.303, 7.266, 7.229], [7.067, 1.667, 11.268], [10.142, 0.188, 8.16], [4.367, 7.405, 7.534], [7.156, 2.159, 9.705], [7.586, 9.566, 8.446], [0.325, 8.695, 6.575], [10.347, 1.604, 8.927], [0.586, 2.57, 6.3], [0.499, 5.39, 13.743], [6.732, 8.081, 6.441], [9.331, 9.47, 10.505], [5.821, 7.16, 12.475], [8.778, 9.412, 21.694], [5.278, 6.69, 21.893], [1.779, 8.164, 23.279], [5.938, 4.365, 14.512], [3.52, 1.768, 23.703], [0.025, 0.327, 22.173], [5.271, 4.16, 21.696], [0.025, 5.576, 22.18], [4.867, 8.197, 16.515], [5.28, 8.163, 23.284], [3.541, 5.3, 20.055], [2.416, 8.801, 17.369], [7.026, 0.326, 22.18], [3.916, 1.699, 15.9], [7.024, 1.765, 23.708], [0.12, 0.151, 20.093], [0.028, 9.459, 23.646], [1.776, 6.689, 21.891], [5.153, 5.578, 17.883], [3.703, 6.914, 17.774], [1.775, 1.44, 21.887], [7.584, 6.554, 16.748], [8.772, 2.912, 23.284], [8.193, 6.475, 18.68], [1.793, 6.436, 18.427], [6.982, 3.034, 19.689], [9.047, 3.454, 19.687], [0.149, 6.675, 16.284], [1.772, 2.911, 23.28], [7.031, 9.459, 23.656], [10.349, 5.147, 20.068], [7.006, 0.144, 19.988], [3.528, 7.019, 23.703], [3.565, 0.186, 20.047], [0.413, 2.758, 19.264], [5.316, 4.406, 19.475], [3.647, 10.203, 16.516], [0.592, 7.983, 17.629], [0.024, 1.764, 23.704], [3.526, 5.576, 22.178], [8.777, 6.69, 21.892], [1.821, 1.177, 19.515], [1.71, 4.548, 19.399], [8.775, 1.442, 21.891], [6.658, 1.683, 18.211], [2.078, 4.055, 17.271], [3.53, 9.462, 23.654], [0.029, 7.017, 23.707], [9.972, 9.777, 17.555], [8.928, 9.829, 19.324], [5.283, 9.41, 21.698], [5.276, 1.438, 21.894], [6.964, 5.664, 20.026], [8.779, 8.163, 23.281], [7.025, 5.575, 22.181], [7.554, 2.344, 16.556], [8.729, 1.382, 18.622], [3.525, 0.326, 22.177], [7.016, 4.208, 23.658], [1.782, 9.411, 21.693], [8.685, 4.57, 18.071], [5.272, 2.914, 23.282], [7.206, 8.517, 18.514], [9.668, 7.782, 19.133], [5.23, 9.567, 19.601], [8.766, 4.162, 21.7], [7.03, 7.016, 23.708], [1.772, 4.16, 21.697], [1.481, 5.219, 15.663], [0.018, 4.208, 23.654], [3.521, 4.211, 23.654], [2.961, 2.842, 19.417], [4.633, 1.15, 12.35], [6.708, 8.189, 16.731], [2.565, 4.046, 14.37], [4.386, 4.206, 12.227], [3.31, 2.631, 17.419], [9.706, 1.475, 16.636], [3.017, 6.468, 15.71], [4.214, 7.721, 14.322], [0.525, 8.491, 12.275], [4.327, 2.929, 14.133], [2.141, 0.988, 17.555], [7.712, 4.433, 15.845], [5.083, 2.961, 18.018], [6.357, 4.966, 12.484], [4.409, 7.897, 19.308], [5.297, 0.113, 17.806], [2.277, 4.943, 12.295], [8.402, 4.574, 13.528], [9.049, 0.318, 15.066], [2.781, 7.148, 12.534]]}, "structure_after_r2SCAN": {"cell_angstrom": [10.5, 10.5, 29.0], "elements": "O Si O O Si O O O Si O O O Si Si O O Si O O Si Si Si O O O O O O O Si Si O O Si O Si Si O Si O O O O O O O Si O O Si O Si O Si O Si O O O Si O O O Si O O Si Si O O O O O O Hf O O Hf O Hf O Hf O O Hf O O O O O O Hf O O Hf Hf O O Hf O Hf O O O O O O Hf Hf Hf O Hf O Hf Hf O Hf O O O O Hf O O O Hf Hf O O Hf O O O Hf O O Hf O O O Hf O O O O Ga O O Ga Y O Y O Y O Y O Y O O Y O O O", "tags": "11101001111001111000000001101101110011010000100011111010011010010000101122212222121121212211212111112211211111222112112211221221122212111222122111111111111111111111", "positions_angstrom": [[1.708, 7.777, 10.008], [9.776, 9.445, 12.053], [5.927, 6.051, 9.266], [5.727, 4.44, 7.379], [5.995, 8.097, 11.102], [9.86, 3.636, 5.98], [4.069, 10.345, 7.718], [7.419, 7.754, 10.369], [0.567, 1.709, 11.926], [6.873, 3.786, 9.751], [7.122, 9.032, 15.217], [3.89, 1.062, 5.376], [5.192, 7.603, 6.164], [6.189, 0.59, 12.139], [0.995, 5.211, 10.355], [3.23, 5.816, 9.239], [1.631, 6.258, 9.364], [2.062, 2.992, 5.728], [9.553, 6.292, 6.138], [6.739, 4.906, 8.537], [4.602, 10.347, 6.173], [10.162, 10.208, 6.606], [0.714, 2.523, 7.916], [4.682, 3.587, 5.292], [3.867, 2.398, 7.634], [8.52, 9.111, 12.99], [2.166, 1.636, 12.295], [0.279, 1.008, 5.808], [8.698, 1.999, 9.156], [8.446, 8.603, 9.442], [3.622, 2.554, 6.015], [4.698, 7.955, 10.105], [3.536, 9.5, 14.4], [7.944, 10.004, 14.266], [6.201, 0.14, 6.341], [4.479, 6.776, 9.007], [1.972, 8.218, 11.56], [0.584, 1.668, 10.316], [4.22, 1.172, 8.66], [3.377, 1.104, 9.999], [7.399, 4.626, 5.404], [4.439, 8.884, 5.466], [8.222, 4.952, 7.851], [5.248, 6.187, 5.369], [5.846, 1.45, 9.002], [1.017, 6.368, 7.845], [5.783, 4.693, 5.787], [9.318, 7.638, 8.473], [9.92, 3.632, 15.139], [9.853, 4.156, 13.572], [6.033, 9.68, 11.411], [3.244, 0.661, 11.553], [10.264, 0.443, 12.42], [8.778, 4.847, 6.304], [6.809, 0.528, 13.595], [7.301, 9.563, 6.843], [8.658, 9.953, 6.064], [0.013, 3.095, 12.481], [2.802, 9.631, 11.579], [10.303, 7.266, 7.229], [7.056, 1.661, 11.265], [10.142, 0.188, 8.16], [4.367, 7.405, 7.534], [7.156, 2.147, 9.707], [7.586, 9.566, 8.446], [0.325, 8.695, 6.575], [10.347, 1.604, 8.927], [0.586, 2.57, 6.3], [0.386, 5.398, 13.523], [6.732, 8.081, 6.441], [9.336, 9.455, 10.482], [5.799, 7.133, 12.389], [8.602, 9.356, 21.351], [5.102, 6.633, 21.55], [1.603, 8.107, 22.936], [5.833, 4.434, 14.33], [3.344, 1.711, 23.36], [-0.151, 0.271, 21.83], [5.096, 4.104, 21.353], [-0.151, 5.52, 21.837], [4.809, 8.041, 16.299], [5.105, 8.106, 22.94], [3.356, 5.261, 19.674], [2.302, 8.746, 17.084], [6.85, 0.269, 21.837], [3.69, 1.609, 15.615], [6.848, 1.709, 23.365], [-0.048, 0.1, 19.773], [-0.148, 9.402, 23.303], [1.6, 6.632, 21.548], [4.982, 5.45, 17.546], [3.553, 6.804, 17.557], [1.599, 1.383, 21.544], [7.55, 6.426, 16.64], [8.596, 2.856, 22.941], [8.262, 6.294, 18.536], [1.576, 6.324, 18.042], [6.778, 2.928, 19.358], [8.837, 3.276, 19.413], [-0.04, 6.733, 15.964], [1.597, 2.855, 22.937], [6.856, 9.402, 23.313], [10.091, 5.151, 19.685], [6.833, 0.106, 19.664], [3.352, 6.963, 23.36], [3.409, 0.125, 19.697], [0.253, 2.689, 19.012], [5.142, 4.296, 19.134], [3.517, 10.125, 16.216], [0.45, 7.999, 17.319], [-0.151, 1.708, 23.361], [3.35, 5.52, 21.835], [8.601, 6.633, 21.549], [1.656, 1.092, 19.22], [1.51, 4.484, 19.086], [8.599, 1.386, 21.548], [6.499, 1.594, 17.86], [1.866, 3.953, 17.003], [3.354, 9.405, 23.311], [-0.146, 6.96, 23.364], [9.805, 9.747, 17.274], [8.752, 9.732, 19.039], [5.108, 9.353, 21.355], [5.1, 1.382, 21.551], [6.828, 5.539, 19.694], [8.603, 8.106, 22.938], [6.85, 5.518, 21.838], [7.42, 2.276, 16.251], [8.568, 1.34, 18.354], [3.35, 0.269, 21.834], [6.84, 4.151, 23.314], [1.606, 9.354, 21.35], [8.575, 4.38, 17.789], [5.096, 2.857, 22.939], [7.099, 8.378, 18.405], [9.622, 7.775, 18.881], [5.085, 9.492, 19.285], [8.591, 4.105, 21.356], [6.854, 6.959, 23.365], [1.597, 4.104, 21.354], [1.291, 5.232, 15.481], [-0.158, 4.151, 23.31], [3.345, 4.154, 23.311], [2.801, 2.777, 19.111], [4.63, 1.115, 12.316], [6.63, 8.024, 16.63], [2.448, 4.047, 14.205], [4.313, 4.162, 12.067], [3.098, 2.539, 17.143], [9.732, 1.466, 16.484], [2.869, 6.417, 15.498], [4.184, 7.539, 14.17], [0.525, 8.458, 12.251], [4.23, 2.982, 14.002], [1.868, 0.931, 17.237], [7.631, 4.37, 15.648], [4.904, 2.845, 17.675], [6.3, 4.931, 12.3], [4.246, 7.823, 19.052], [5.168, 0.003, 17.463], [2.202, 4.893, 12.16], [8.308, 4.482, 13.275], [9.125, 0.377, 14.85], [2.757, 7.076, 12.391]]}, "run_times": ["melt and quench of 2 cells with the learned potential PET-MAD, 64 runs (164 atoms): 2,831 to 5,038 s each on 4 vCPUs (AMD EPYC, Intel Xeon).", "r²SCAN relaxation, 128 runs (164 atoms): 103 to 878 s each on 16 vCPUs (AMD EPYC, Intel Xeon).", "HSE06 single point, 4 runs (164 atoms): 434 to 702 s each on 16 vCPUs (AMD EPYC, Intel Xeon)."]}